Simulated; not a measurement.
{"formula": "PbTaSe2", "space_group": "P-6m2", "property": "relaxed structure and ground state", "method": {"name": "OFR2", "program": "VASP 6.6.1", "in_general": "The crystal is relaxed with density functional theory in VASP, a plane-wave PAW code, using OFR2, a meta-GGA functional that takes the density's Laplacian in place of the orbitals' kinetic energy, with spin. DFT starts from a learned potential's guess (PET-MAD or PET-OMat) where that lies near the starting structure, and from the starting structure too where the guess goes far. A few collinear magnetic orders are tried wherever a moment survives, and the relaxation keeps the starting symmetry unless such an order lowers it. All this is at 0 K, for perfectly ordered crystals, without zero-point energy, spin–orbit coupling, a Hubbard U or long-range dispersion forces. VASP gives the energies, forces and stresses, and our own optimiser moves the atoms and the cell, with the stress corrected for the finite cutoff. In our tests 14 of 17 magnets with up to four atoms gave a result, for 4 to 38 core-hours each, and most larger ones hadn't after three hours on 16 CPUs. Its stress missed its energy's slope by enough to move the volumes of elemental H, Mn and Fe by 4 to 5%, and its forces on Zr were noisy by up to 0.08 eV/Å. Two elements that it doesn't take here converged in it to energies that seem too low by over 0.1 eV per atom, and a compound could do the same.", "caveats": ["In our tests this functional took one or more elements, which it isn't run on, to energies that seem too low by over 0.1 eV per atom. A compound could do the same."]}, "structure": {"cell": {"a": 3.434, "c": 9.314}, "sites": [["Pb", "1a", 0, 0, 0], ["Ta", "1d", "1/3", "2/3", 0.5], ["Se", "2g", 0, 0, 0.3228]], "relaxed_in": "OFR2", "starting_structure": "a measured one from the Crystallography Open Database", "before_relaxation": {"space_group": "P-6m2", "cell": {"a": 3.44, "c": 9.35}, "sites": [["Pb", "1a", 0, 0, 0], ["Ta", "1d", "1/3", "2/3", 0.5], ["Se", "2g", 0, 0, 0.31]]}}, "values": {"volume_Å3_per_atom": 23.79, "density_g_per_cm3": 9.53, "formation_energy_eV_per_atom": -0.722, "band_gap_eV": 0.0, "magnetic_order": "none"}, "measured": ["Measured at an unlisted temperature: a = 3.440 Å and c = 9.350 Å (Physica B and C (Netherland) 99, 121, 1980; COD 1537921). The relaxed volume is 0.7% smaller. In the measured cell, the relaxed fractional coordinates put every atom within 0.12 Å of its measured place. One Pb atom's 2 nearest Se in the measured crystal lie at a mean of 2.90 Å, and in the relaxed one the same atoms lie at a mean of 3.01 Å. Either the calculation or the measurement may be at fault, since published coordinates are often much less sure than the cell."], "notes_on_the_results": {"notes": ["Relaxed PbTaSe₂: space group P-6m2, 4 atoms in the primitive cell, 23.79 Å³ per atom, 9.53 g/cm³", "Neighbours: Pb has 2 Se at 3.01 Å (180° apart) and 6 Pb at 3.43 Å. Ta has 6 Se at 2.58 Å and 6 Ta at 3.43 Å [TaSe₆ trigonal prism]. Se has 3 Ta at 2.58 Å and 1 Pb at 3.01 Å.", "DFT ends in this structure both from the starting structure and from a learned potential's guess.", "Formation energy: −0.722 eV per atom, from fcc Pb (space group Fm-3m), bcc Ta (space group Im-3m) and trigonal Se (space group P3_121).", "Magnetism: no moments. Weak ones appear on a coarse mesh of k-points, but not on the finest.", "Band gap (OFR2): none, so it is a metal. The density of states at the Fermi level, averaged over about 0.1 eV, is 0.45 per eV per atom."]}, "run_times": {"this_calculation": ["VASP, OFR2 single point, 5 runs (4 atoms, light settings): from 80 s (324 k-points) to 4.8 min (324 k-points, spin-polarised) on 4 vCPUs, summing to 16 min.", "The learned potential PET-OMat, finite-difference Hessian to precondition DFT's relaxation, 5 runs (4 atoms): 7 to 11 s each on 4 vCPUs, summing to 43 s.", "VASP, OFR2 relaxation, 4 runs (4 atoms): from 6.8 min (1,536 k-points, 3 steps) to 22 min (1,536 k-points, spin-polarised, 3 steps) on 16 vCPUs (Intel Xeon), summing to 69 min.", "VASP, OFR2 relaxation (4 atoms, 147 k-points, 4 steps): 8.9 min on 4 vCPUs (AMD EPYC).", "VASP, OFR2 single point with band energies (4 atoms, 720 k-points, bands at 120 k-points): 2.4 min on 16 vCPUs (AMD EPYC).", "Together these used 21 vCPU-hours."]}}